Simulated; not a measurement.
{"formula": "Sc2Al", "space_group": "P6_3/mmc", "property": "magnetic ground state among collinear orders", "method": {"name": "r²SCAN", "program": "dft", "known_error": "On metals with no moment on V to Ni or in an f shell in our tests, it told rightly whether a magnet has a net moment or is an antiferromagnet in 4 of 7, gave moments to 7 of 18 that have no magnetic order, and made weak magnets' moments several times too large."}, "notes": ["The moments are spins alone, and a site's is that within a sphere whose radius is about 0.4 of its atom's shortest bond.", "A label such as Sc1 counts that element's sites, in the structure's order.", "The polarisation is averaged over about 0.1 eV."], "caution": "Some of these results are doubtful; see the notes after them.", "structure": {"cell": {"a": 4.89, "c": 6.166}, "sites": [["Sc", "2a", 0, 0, 0], ["Sc", "2c", "1/3", "2/3", 0.25], ["Al", "2d", "1/3", "2/3", 0.75]], "relaxed_in": "r²SCAN", "starting_structure": "a calculated one from the Materials Project"}, "values": {"magnetic_order": "ferromagnetic", "kind_of_order_is_decided_in_this_method": true, "net_moment_μB_per_formula_unit": 0.78, "magnetisation_T": 0.14, "site_moments_μB": {"Sc1": 0.32, "Sc2": 0.19, "Al": -0.04}, "spin_polarisation_at_fermi_level_percent": 53, "list_of_orders": [{"order": "parallel spins", "energy_meV_per_magnetic_atom": 0}, {"order": "no moments", "energy_meV_per_magnetic_atom": 8.2}]}, "ground_state": {"method": "r²SCAN", "program": "dft", "energy_above_hull_meV_per_atom": 0}, "notes_on_the_results": {"notes": ["By their coarse meshes of k-points, the list's energies can be several meV off.", "DFT often gives a metal weak moments that the real one lacks, so this one's may not be real.", "This is the lowest state found from eight collinear starts. The list's distances and energies, per Sc, are from rougher runs with fewer k-points, on the structure relaxed from parallel spins. With the full k-points, and relaxed only where that promised a gain, the best other state lies 7.7 meV per Sc higher."]}}